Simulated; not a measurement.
{"title": "Selective deposition: RuO₄ [ruthenium tetroxide] on a layer of the inhibitor AcOH [acetic acid] on amorphous SiO₂ with 4.1 OH per nm²", "layer": {"each_molecule_binds_by": "AcOH + OH* → C₂H₃O₂* + H₂O", "molecules_in_the_full_cell": 5, "molecules_per_nm2": 3.4, "note": "The layer is taken as given here, whether or not it would form and last at a process's temperature."}, "notation": "A star marks what is bound to the surface, and an inhibitor's group is written as its formula in square brackets.", "series": [{"series": "Selective deposition: RuO₄ [ruthenium tetroxide] on a layer of AcOH [acetic acid] on each surface", "what_changes": "the surface"}, {"series": "Selective deposition: each precursor on a layer of AcOH [acetic acid] on amorphous SiO₂ with 4.1 OH per nm²", "what_changes": "the precursor"}, {"series": "Selective deposition: RuO₄ [ruthenium tetroxide] on a layer of each inhibitor on amorphous SiO₂ with 4.1 OH per nm²", "what_changes": "the inhibitor"}], "method": {"slab": "The slab was cut from a glass that the learned potential PET-MAD-S 1.6 quenched from the melt, and that r²SCAN+rVV10 relaxed to zero stress. Its lower part is held, and the cut bonds there are capped with H or OH. That potential chose which silanols to condense, and annealed the top, and r²SCAN+rVV10 then chose among several forms. Learned potentials proposed the layer's packing. For this record DFT relaxed all but the 34 held atoms of the slab's 126 (Si₂₉C₁₀H₂₂O₆₅), in a periodic cell of 12.05 by 12.04 Å at 91° (1.45 nm²) that is 27.5 Å high. Those atoms and that height are the full layer's.", "dft": "Plane-wave PAW DFT, with a cutoff of 540 eV (around which the plane waves fade out), the Γ point alone, Gaussian smearing of 0.01 eV and a dipole correction. Each gas is one molecule in a box, at the same cutoff. Structures were converged on r²SCAN+rVV10's own forces, to 0.05 eV/Å, or at worst 0.1, unless a doubt says otherwise, by our optimiser, in which a learned potential only chooses the next point. Each energy is then a single point with a search for lower electronic states, magnetic ones included. The values in HSE06-D3(BJ), optB88-vdW and rev-vdW-DF2 are such single points on r²SCAN+rVV10's structures, and not those methods' own minima or saddles.", "search": "The structures were proposed by the potential PET-MAD (PET-MAD-S 1.6, learned from r²SCAN without spin), with D3(BJ) added. For binding, the whole precursor was dropped on the layer from up to 32 starts, and the lowest were briefly annealed with the layer. A reaction's own start counts as bound too, unless the potential's way in to it has a hump that would hinder it. A lower start behind such a hump is noted, or listed as a reaction if it binds by over 1.8 eV. Each search's energies count from the lowest, in DFT, of a few forms of the layer alone, among them any lower one that it had itself made. These reactions were searched, unless a note says otherwise: the sort that is fastest on the clean face and up to two others, at the roomiest places that the layer leaves, and the likeliest of a few sorts of attack on the inhibitor. For each, the precursor was lowered into the layer from up to 32 starts, held with its bonds half made, and annealed. The lowest structures were climbed to saddles, or scanned along those bonds. Where the top was low, the precursor was also drawn back out by stages, to look for a higher point on its way in. DFT then converged the best path's top and its products, but didn't follow the path between them. A saddle has a negative curvature in DFT along the reacting bonds, and may have soft unstable motions besides. Where none was reached, the top is a structure that springs held, without the springs' energy, which can lie above or below the true saddle. Where the way in has a top too, the values are for the one whose free energy at 500 K is estimated to be higher, and each rate takes whichever is higher by its own method and temperature. A second learned potential also annealed some of the best structures, and its structure is used where DFT found that clearly lower. A lower pose or path, or another reaction altogether, may exist.", "warnings": "The optimiser's points go through the program's interface for dynamics, which can warn of a trajectory's energy whenever the search jumps to an unrelated structure. A real change of electronic state at a given structure shows against its single point, and is then listed as a doubt.", "states": "All of these are r²SCAN+rVV10's, unless a key names another method. An atom's number is its place in the cell, and a bonded neighbour is any atom within about 1.3 times the sum of the covalent radii, which at a saddle can be a mere contact. Energies count from the surface before the step, with any arriving gas far away. Atoms' moments are Hirshfeld's. A slab's gap and edges are those of the whole thin slab at its k-points, surface states and underside included, so they aren't the material's own. The dipole is the whole cell's, and is positive where its positive end is on top. The room above a site is the mean distance to the inhibitors' nearest heavy atom from points 1.5, 3 and 4.5 Å above it, each counted up to 6 Å. Positions are those of the precursor and the atoms that hold it, with the vacuum along +z.", "rates": "Rates are by transition-state theory, from each named method's energies on r²SCAN+rVV10's structures, with a value for each temperature. The spread is the range of the methods' logarithms. rev-vdW-DF2 and optB88-vdW are close kin, so their agreement shows little. Gases are ideal, with their translation, rigid rotation, symmetry number and spin. Calculated vibrations are r²SCAN+rVV10's harmonic ones, of the whole molecule and of the surface's light atoms that it engages. A small imaginary one counts as real, and any under 50 cm⁻¹ is raised to that. Vibrations from the clean face are r²SCAN+rVV10's harmonic ones for the same sort of state without the inhibitor, so they leave out any entropy that crowding takes. Estimated vibrations come from a rule of ours, which turns a gas's rigid motions into soft vibrations and is fitted to calculated ones, so their prefactors are only typical ones. On 919 calculated states, most of them outside that fit, it misses the free energy's thermal part by 12% on average (about 13-fold in a rate at 280 °C), and by far more with bulky ligands, so it's shifted to match a like calculated state where there is one. Every site is taken to cover 0.2 nm², to match the calculated one, to ignore its neighbours and to trap each molecule that strikes it while it's empty. Desorption follows from that by detailed balance. “At once” marks a constant over kT/h, about 10¹³ s⁻¹, where this theory fails and no spread is given. A reaction's rate is how fast an unreacted site is converted for good, if that were its only reaction. A product can fall back until its by-product leaves, or until a further step uses it up, which is assumed to take a second. Only the time that a site spends unreacted is counted, so a rate can exceed that step's. The rate includes the wait for a molecule, so it can't exceed the collisions, and methods that all reach that limit may still differ on the barrier. Tunnelling, other conformers and a weakly bound molecule's free gliding are left out, so the spread isn't the whole error. These are single steps on an ideal face, and not rates of growth."}, "known_errors": ["This method's transition states missed our check against measurements: r²SCAN+rVV10 put 18 of 19, mostly of small molecules on silicon and metals, lower against the gas than experiments do, and was off by 0.38 eV on average (76% of their mean size, or 3.7 decades in a rate at 250 °C), and rev-vdW-DF2 by 0.30 eV (59%). A second check judged r²SCAN+rVV10's mean errors by pass marks that we fixed beforehand. Its measurements are mostly of small molecules, and its desorptions mostly of weakly bound ones, near 200 K. The 55 free-energy barriers to desorption from metals were 22% off, mostly too high, which passes, but is no better than guessing one value for all (rev-vdW-DF2 was 30% off, mostly too low, and misses). Without Au and Ag r²SCAN+rVV10's error is 32%, which would miss. The 31 on bare oxides and graphite were 18% off, which passes (rev-vdW-DF2 was 29% off, and misses). The 20 prefactors of desorption were 1.5 decades off, mostly too high, which only just passes, but is no better than guessing one value for all. The 16 free-energy barriers to a first reaction on metals were 26% off, mostly too low, which misses (rev-vdW-DF2 was 26% off, mostly too low, and misses). The 14 free-energy barriers to a layer's decomposition on metals were 51% off, mostly too high, which misses, and is no better than guessing one value for all (rev-vdW-DF2 was 50% off, and misses). The worst was four times too high, in a perfect layer that left its fragments no free site, and 3 more layers gave no value. The 10 chances that a precursor reacts at a collision were 4.2 decades off, too high in 8, which misses, and is no better than guessing one value for all (rev-vdW-DF2 was 4.0 decades off, too high in 8, and misses). About half of those references are our estimates from the dose that saturates a face, whereas the calculation is for its best site. The 12 chances that H₂ or CH₄ reacts at a collision with a metal were 1.6 decades off, too high in 12, which passes (rev-vdW-DF2 was 1.0 decades off, too high in 10, and passes). The 43 full layers' densities were 27% off, which misses. On metals the outcome was right for 42 of 43 molecules that react on heating, and 18 of 27 that leave whole, which misses. Another 5 of its slowest cases hadn't ended. No rate was checked for a precursor of Mo, Ru or Hf, on a native oxide, or for any precursor on a layer.", "The layer is one packing in a small periodic cell, on an ideal slab, and a missing molecule repeats in every cell. A real layer has a range of gaps, and boundaries and dirt, and can spread aside to make room. A co-reactant can also change it, as by hydrolysing a silane's remaining ligands. So these numbers don't say whether a real film grows. No barrier in a layer has been checked against a measurement.", "Forty cases on layers were searched again, from another seed and with twice the effort. In r²SCAN+rVV10, 76 bound states moved by 0.06 eV on average (5% of the binding), and three were lower by 0.2 to 0.9 eV. 126 reactions' tops moved by 0.15 eV (13% of their mean distance from the gas's level): 12 were lower by 0.2 to 1.3 eV, and 14 higher by 0.2 to 1.0. So the fastest rate at 250 °C moved over a hundredfold on 17 of 75 faces. Both searches share their potentials and their rules for sites, and can miss the same path.", "Outside the rates, energies are electronic ones, extrapolated to no smearing, with no zero-point, thermal or entropy terms and no spin–orbit coupling. They hold for this slab and coverage, and the slab's size wasn't varied for this case.", "These are calculated steps on ideal slabs, and no forecast of whether or where a film grows, even where the methods agree. A rule that we built on such steps called 22 of 50 published cases of selective deposition rightly (44%), where always saying “no selectivity” gets 25.", "The SiO₂ slab isn't in its lowest form. The values here count from the slab as it was prepared, unless they say otherwise."], "doubts": ["This is one patch of 1.5 nm² of one glass, whose sites differ from each other and from other patches'. It has strained small rings, and hollows about 5 Å deep."], "on_the_full_layer": {"the_layer_alone": {"room_above_the_roomiest_site_Å": 3.6, "gap_eV": {"r²SCAN+rVV10": 5.3, "HSE06-D3(BJ)": 6.63}, "band_edges_from_the_vacuum_eV": {"r²SCAN+rVV10": {"highest_filled": -6.75, "lowest_empty": -1.45}, "HSE06-D3(BJ)": {"highest_filled": -7.69, "lowest_empty": -1.06}}, "dipole_e_Å": -0.03}, "binding": {"value": {"quantity": "adsorption energy of the whole precursor, which is negative where it binds", "eV": {"r²SCAN+rVV10": -0.6, "HSE06-D3(BJ)": -0.58, "optB88-vdW": -0.63, "rev-vdW-DF2": -0.44}, "agreement": "The slab's 4 methods with dispersion agree on the sign, and span 0.19 eV, or 32% of r²SCAN+rVV10's value."}, "held_by": "no bond or hydrogen bond, going by distances", "shortest_distances_Å": {"its Ru to an inhibitor's O": 3.2}, "height_of_its_Ru_above_the_undisturbed_layer's_highest_heavy_atom_Å": -1.0, "bader_charge_of_the_bound_molecule_e": -0.02}, "reactions": [{"sort": "addition of the face's O–H to its oxo ligand", "equation": "O–H* + RuO₄ → O–RuO₃(OH)*", "outcome": "DFT converged a saddle, which in the learned potential leads from the whole precursor to the products. On the way in between the inhibitors, the potential found no hump that lay above both its own top of the reaction and a level 1.1 eV under the gas.", "values": [{"quantity": "energy of the saddle, from the layer and the gas apart", "eV": {"r²SCAN+rVV10": 1.18, "HSE06-D3(BJ)": 1.49, "optB88-vdW": 1.19, "rev-vdW-DF2": 1.36}, "agreement": "The slab's 4 methods with dispersion agree on the sign, and span 0.31 eV, or 26% of r²SCAN+rVV10's value."}, {"quantity": "barrier, from the bound precursor to the saddle", "eV": {"r²SCAN+rVV10": 1.78, "HSE06-D3(BJ)": 2.07, "optB88-vdW": 1.82, "rev-vdW-DF2": 1.79}, "agreement": "The slab's 4 methods with dispersion span 0.29 eV, or 16% of r²SCAN+rVV10's value."}, {"quantity": "that top less the same reaction's on the clean face, each from its own reactants apart, in its own cell and at its own best site, which needn't be the same one", "eV": {"r²SCAN+rVV10": 0.55, "HSE06-D3(BJ)": 0.68, "optB88-vdW": 0.66, "rev-vdW-DF2": 0.65}, "agreement": "The slab's 4 methods with dispersion agree on the sign, and span 0.13 eV, or 24% of r²SCAN+rVV10's value."}, {"quantity": "reaction energy with all the products on the surface, from the layer and the gas apart", "eV": {"r²SCAN+rVV10": 0.99, "HSE06-D3(BJ)": 1.4, "optB88-vdW": 1.03, "rev-vdW-DF2": 1.22}, "agreement": "The slab's 4 methods with dispersion agree on the sign, and span 0.41 eV, or 41% of r²SCAN+rVV10's value."}], "notes": ["HSE06-D3(BJ)'s values are less sure, since the program warned of the products on the surface (dispersion reference change).", "In HSE06-D3(BJ) the atoms' moments differ much from r²SCAN+rVV10's in the products on the surface."], "states": [{"state": "the reaction's top", "energy_eV": 1.18, "lengths_Å": {"H91–O128": 1.08, "Ru127–O90": 2.39, "O90–H91": 1.37}, "height_of_its_Ru_above_the_undisturbed_layer's_highest_heavy_atom_Å": -0.5, "bonded_neighbours_Å": {"O90": "Si72 1.59", "H91": "O128 1.08", "Ru127": "O129 1.68, O131 1.68, O130 1.68, O128 1.82", "O128": "H91 1.08, Ru127 1.82"}, "bader_charges_e": {"O90": -1.48, "H91": 0.65, "Ru127": 2.45, "O128": -0.88}, "gap_eV": {"r²SCAN+rVV10": 0.52, "HSE06-D3(BJ)": 1.59}, "dipole_e_Å": -0.19}, {"state": "the products on the surface", "energy_eV": 0.99, "lengths_Å": {"H91–O128": 0.97, "Ru127–O90": 2.11, "O90–H91": 1.92}, "height_of_its_Ru_above_the_undisturbed_layer's_highest_heavy_atom_Å": -0.6, "bonded_neighbours_Å": {"O90": "Si72 1.60, Ru127 2.11", "H91": "O128 0.97", "Ru127": "O129 1.68, O130 1.68, O131 1.69, O128 1.91, O90 2.11, O109 2.37", "O128": "H91 0.97, Ru127 1.91"}, "bader_charges_e": {"O90": -1.43, "H91": 0.61, "Ru127": 2.48, "O128": -0.94}, "gap_eV": {"r²SCAN+rVV10": 0.87, "HSE06-D3(BJ)": 2.01}, "dipole_e_Å": -0.3}]}, {"sort": "an attack at a C–H bond of the inhibitor's, whose carbon is bonded to C", "equation": "[C₂H₂O₂]H* + RuO₄ → [C₂H₂O₂]ORuO₂(OH)*", "outcome": "DFT converged a saddle, which in the learned potential leads from the whole precursor to the products. On the way in between the inhibitors, the potential found no hump that lay above both its own top of the reaction and a level 1.1 eV under the gas.", "values": [{"quantity": "energy of the saddle, from the layer and the gas apart", "eV": {"r²SCAN+rVV10": 0.78, "HSE06-D3(BJ)": 0.92, "optB88-vdW": 0.81, "rev-vdW-DF2": 0.93}, "agreement": "The slab's 4 methods with dispersion agree on the sign, and span 0.15 eV, or 19% of r²SCAN+rVV10's value."}, {"quantity": "barrier, from the bound precursor to the saddle", "eV": {"r²SCAN+rVV10": 1.38, "HSE06-D3(BJ)": 1.5, "optB88-vdW": 1.44, "rev-vdW-DF2": 1.37}, "agreement": "The slab's 4 methods with dispersion span 0.13 eV, or 9% of r²SCAN+rVV10's value."}, {"quantity": "reaction energy with all the products on the surface, from the layer and the gas apart", "eV": {"r²SCAN+rVV10": -1.18, "HSE06-D3(BJ)": -1.83, "optB88-vdW": -0.91, "rev-vdW-DF2": -0.76}, "agreement": "The slab's 4 methods with dispersion agree on the sign, and span 1.07 eV, or 91% of r²SCAN+rVV10's value."}], "states": [{"state": "the reaction's top", "energy_eV": 0.78, "lengths_Å": {"H111–O128": 1.11, "C106–O129": 2.36, "C106–H111": 1.5}, "height_of_its_Ru_above_the_undisturbed_layer's_highest_heavy_atom_Å": 0.5, "bonded_neighbours_Å": {"C106": "H112 1.08, H110 1.09, C107 1.45", "H111": "O128 1.11", "O128": "H111 1.11, Ru127 1.79", "O129": "Ru127 1.71"}, "bader_charges_e": {"C106": -0.09, "H111": 0.46, "O128": -0.81, "O129": -0.61}, "gap_eV": {"r²SCAN+rVV10": 1.65, "HSE06-D3(BJ)": 2.61}, "dipole_e_Å": -0.06}, {"state": "the products on the surface", "energy_eV": -1.18, "lengths_Å": {"H111–O128": 0.97, "C106–O129": 1.41, "C106–H111": 3.79}, "height_of_its_Ru_above_the_undisturbed_layer's_highest_heavy_atom_Å": 0.4, "bonded_neighbours_Å": {"C106": "H110 1.09, H112 1.10, O129 1.41, C107 1.51", "H111": "O128 0.97", "O128": "H111 0.97, Ru127 1.90", "O129": "C106 1.41, Ru127 1.90"}, "bader_charges_e": {"C106": 0.56, "H111": 0.56, "O128": -0.99, "O129": -0.96}, "gap_eV": {"r²SCAN+rVV10": 1.44, "HSE06-D3(BJ)": 3.01}, "dipole_e_Å": -0.18}], "positions_Å": {"the reaction's top": "C106 7.09 3.34 18.40; C107 7.85 3.23 17.16; H110 7.53 4.03 19.12; H111 7.60 2.33 19.38; H112 6.01 3.34 18.32; Ru127 7.72 0.07 18.95; O128 8.03 1.49 19.99; O129 6.88 1.06 17.83; O130 9.25 -0.43 18.46; O131 6.71 -0.94 19.84"}}], "rates": {"celsius": [150, 250, 350], "gas_pressure_Pa": 10, "log10_collisions_with_a_site_per_second": [4.3, 4.3, 4.2], "the_whole_molecule": {"vibrations": "estimated", "entropy_of_adsorption_J_per_mol_K_at_250_C_and_1_bar": -141, "desorption": {"log10_prefactor_per_second_at_250_C": 15.4, "arrhenius_activation_energy_eV_at_250_C": {"r²SCAN+rVV10": 0.49, "rev-vdW-DF2": 0.32, "optB88-vdW": 0.51, "HSE06-D3(BJ)": 0.47}, "log10_rate_constant_per_second": {"r²SCAN+rVV10": [9.6, 10.7, 11.4], "rev-vdW-DF2": [11.5, 12.3, 12.8], "optB88-vdW": [9.2, 10.4, 11.2], "HSE06-D3(BJ)": [9.8, 10.9, 11.6], "spread": [2.3, 1.9, 1.6]}}, "log10_share_of_sites_taken_if_it_did_not_react": {"r²SCAN+rVV10": [-5.3, -6.5, -7.2], "rev-vdW-DF2": [-7.2, -8.0, -8.5], "optB88-vdW": [-4.9, -6.2, -7.0], "HSE06-D3(BJ)": [-5.5, -6.6, -7.4], "spread": [2.3, 1.8, 1.5]}}, "reactions": [{"equation": "O–H* + RuO₄ → O–RuO₃(OH)*", "note": "By r²SCAN+rVV10 at 150 °C its product mostly falls back, so its rate rests on the assumed further step, and would be higher if that is quicker.", "vibrations": "from the clean face and estimated", "over_its_transition_state_from_the_bound_molecule": {"log10_prefactor_per_second_at_250_C": 11.2, "log10_rate_constant_per_second": {"r²SCAN+rVV10": [-8.3, -4.5, -2.0], "rev-vdW-DF2": [-8.4, -4.6, -2.1], "optB88-vdW": [-8.7, -4.9, -2.3], "HSE06-D3(BJ)": [-11.7, -7.3, -4.4], "spread": [3.4, 2.8, 2.4]}}, "log10_rate_per_site_per_second_if_it_were_the_only_reaction": {"r²SCAN+rVV10": [-24.8, -22.4, -20.7], "rev-vdW-DF2": [-27.6, -24.6, -22.6], "optB88-vdW": [-25.3, -22.8, -21.1], "HSE06-D3(BJ)": [-29.7, -26.4, -24.1], "spread": [4.9, 4.0, 3.4]}}, {"equation": "[C₂H₂O₂]H* + RuO₄ → [C₂H₂O₂]ORuO₂(OH)*, where the inhibitor's group is in square brackets", "vibrations": "calculated and estimated", "over_its_transition_state_from_the_bound_molecule": {"log10_prefactor_per_second_at_250_C": 11.3, "arrhenius_activation_energy_eV_at_250_C": {"r²SCAN+rVV10": 1.26, "rev-vdW-DF2": 1.25, "optB88-vdW": 1.32, "HSE06-D3(BJ)": 1.38}, "log10_rate_constant_per_second": {"r²SCAN+rVV10": [-3.8, -0.9, 1.1], "rev-vdW-DF2": [-3.6, -0.8, 1.2], "optB88-vdW": [-4.5, -1.5, 0.6], "HSE06-D3(BJ)": [-5.2, -2.0, 0.1], "spread": [1.6, 1.2, 1.1]}}, "log10_reverse_rate_constant_per_second": {"r²SCAN+rVV10": [-10.0, -5.8, -3.0], "rev-vdW-DF2": [-6.8, -3.2, -0.8], "optB88-vdW": [-7.1, -3.5, -1.0], "HSE06-D3(BJ)": [-19.4, -13.4, -9.3], "spread": [12.6, 10.2, 8.5]}, "log10_chance_that_a_colliding_molecule_reacts_before_it_leaves": {"r²SCAN+rVV10": [-13.3, -11.6, -10.4], "rev-vdW-DF2": [-15.1, -13.0, -11.7], "optB88-vdW": [-13.7, -11.9, -10.7], "HSE06-D3(BJ)": [-14.9, -12.9, -11.5], "spread": [1.8, 1.4, 1.3]}, "log10_rate_per_site_per_second_if_it_were_the_only_reaction": {"r²SCAN+rVV10": [-9.0, -7.3, -6.2], "rev-vdW-DF2": [-10.8, -8.8, -7.4], "optB88-vdW": [-9.4, -7.6, -6.5], "HSE06-D3(BJ)": [-10.6, -8.6, -7.2], "spread": [1.8, 1.5, 1.2]}}]}}, "on_the_layer_with_one_molecule_missing": {"the_layer_alone": {"room_above_the_roomiest_site_Å": 5.2, "gap_eV": {"r²SCAN+rVV10": 5.16, "HSE06-D3(BJ)": 6.57}, "band_edges_from_the_vacuum_eV": {"r²SCAN+rVV10": {"highest_filled": -7.01, "lowest_empty": -1.85}, "HSE06-D3(BJ)": {"highest_filled": -7.95, "lowest_empty": -1.38}}, "dipole_e_Å": -0.27}, "binding": {"value": {"quantity": "adsorption energy of the whole precursor, which is negative where it binds", "eV": {"r²SCAN+rVV10": -0.55, "HSE06-D3(BJ)": -0.54, "optB88-vdW": -0.56, "rev-vdW-DF2": -0.37}, "agreement": "The slab's 4 methods with dispersion agree on the sign, and span 0.19 eV, or 35% of r²SCAN+rVV10's value."}, "held_by": "no bond or hydrogen bond, going by distances", "shortest_distances_Å": {"its Ru to the face's O": 2.97}, "height_of_its_Ru_above_the_undisturbed_layer's_highest_heavy_atom_Å": -1.4, "bader_charge_of_the_bound_molecule_e": -0.03}, "reactions": [{"sort": "addition of the face's O–H to its oxo ligand", "equation": "O–H* + RuO₄ → O–RuO₃(OH)*", "outcome": "DFT converged a saddle, which in the learned potential leads from the whole precursor to the products. On the way in between the inhibitors, the potential found no hump that lay above both its own top of the reaction and a level 1.1 eV under the gas.", "values": [{"quantity": "energy of the saddle, from the layer and the gas apart", "eV": {"r²SCAN+rVV10": 0.8, "HSE06-D3(BJ)": 0.93, "optB88-vdW": 0.74, "rev-vdW-DF2": 0.89}, "agreement": "The slab's 4 methods with dispersion agree on the sign, and span 0.19 eV, or 24% of r²SCAN+rVV10's value."}, {"quantity": "barrier, from the bound precursor to the saddle", "eV": {"r²SCAN+rVV10": 1.35, "HSE06-D3(BJ)": 1.47, "optB88-vdW": 1.3, "rev-vdW-DF2": 1.27}, "agreement": "The slab's 4 methods with dispersion span 0.20 eV, or 15% of r²SCAN+rVV10's value."}, {"quantity": "that top less the same reaction's on the clean face, each from its own reactants apart, in its own cell and at its own best site, which needn't be the same one", "eV": {"r²SCAN+rVV10": 0.16, "HSE06-D3(BJ)": 0.12, "optB88-vdW": 0.21, "rev-vdW-DF2": 0.18}, "agreement": "The slab's 4 methods with dispersion agree on the sign, and span 0.09 eV, or 56% of r²SCAN+rVV10's value."}, {"quantity": "reaction energy with all the products on the surface, from the layer and the gas apart", "eV": {"r²SCAN+rVV10": 0.56, "HSE06-D3(BJ)": 0.66, "optB88-vdW": 0.51, "rev-vdW-DF2": 0.68}, "agreement": "The slab's 4 methods with dispersion agree on the sign, and span 0.17 eV, or 30% of r²SCAN+rVV10's value."}], "notes": ["In HSE06-D3(BJ) the atoms' moments differ much from r²SCAN+rVV10's in the products on the surface."], "states": [{"state": "the reaction's top", "energy_eV": 0.8, "lengths_Å": {"H91–O123": 1.1, "Ru122–O90": 2.24, "O90–H91": 1.36}, "height_of_its_Ru_above_the_undisturbed_layer's_highest_heavy_atom_Å": -1.4, "bonded_neighbours_Å": {"O90": "Si71 1.60, Ru122 2.24", "H91": "O123 1.10", "Ru122": "O125 1.68, O126 1.68, O124 1.68, O123 1.81, O90 2.24", "O123": "H91 1.10, Ru122 1.81"}, "bader_charges_e": {"O90": -1.44, "H91": 0.65, "Ru122": 2.44, "O123": -0.85}, "gap_eV": {"r²SCAN+rVV10": 0.44, "HSE06-D3(BJ)": 1.54}, "dipole_e_Å": -0.22}, {"state": "the products on the surface", "energy_eV": 0.56, "lengths_Å": {"H91–O123": 0.98, "Ru122–O90": 1.98, "O90–H91": 2.01}, "height_of_its_Ru_above_the_undisturbed_layer's_highest_heavy_atom_Å": -1.3, "bonded_neighbours_Å": {"O90": "Si71 1.61, Ru122 1.98", "H91": "O123 0.98", "Ru122": "O126 1.68, O124 1.69, O125 1.69, O123 1.91, O90 1.98", "O123": "H91 0.98, Ru122 1.91"}, "bader_charges_e": {"O90": -1.36, "H91": 0.63, "Ru122": 2.47, "O123": -0.94}, "gap_eV": {"r²SCAN+rVV10": 0.78, "HSE06-D3(BJ)": 2.04}, "dipole_e_Å": -0.36}]}, {"sort": "an attack at a C–H bond of the inhibitor's, whose carbon is bonded to C", "equation": "[C₂H₂O₂]H* + RuO₄ → [C₂H₂O₂]ORuO₂(OH)*", "outcome": "DFT converged a saddle, which in the learned potential leads from the whole precursor to the products. On the way in between the inhibitors, the potential found no hump that lay above both its own top of the reaction and a level 1.1 eV under the gas.", "values": [{"quantity": "energy of the saddle, from the layer and the gas apart", "eV": {"r²SCAN+rVV10": 0.74, "HSE06-D3(BJ)": 0.82, "optB88-vdW": 0.75, "rev-vdW-DF2": 0.87}, "agreement": "The slab's 4 methods with dispersion agree on the sign, and span 0.13 eV, or 18% of r²SCAN+rVV10's value."}, {"quantity": "barrier, from the bound precursor to the saddle", "eV": {"r²SCAN+rVV10": 1.29, "HSE06-D3(BJ)": 1.36, "optB88-vdW": 1.31, "rev-vdW-DF2": 1.24}, "agreement": "The slab's 4 methods with dispersion span 0.12 eV, or 9% of r²SCAN+rVV10's value."}, {"quantity": "reaction energy with all the products on the surface, from the layer and the gas apart", "eV": {"r²SCAN+rVV10": -1.28, "HSE06-D3(BJ)": -1.88, "optB88-vdW": -0.99, "rev-vdW-DF2": -0.85}, "agreement": "The slab's 4 methods with dispersion agree on the sign, and span 1.03 eV, or 80% of r²SCAN+rVV10's value."}], "notes": ["In HSE06-D3(BJ) the atoms' moments differ much from r²SCAN+rVV10's in the reaction's top."], "states": [{"state": "the reaction's top", "energy_eV": 0.74, "lengths_Å": {"H112–O123": 1.07, "C108–O124": 2.42, "C108–H112": 1.61}, "height_of_its_Ru_above_the_undisturbed_layer's_highest_heavy_atom_Å": -0.6, "bonded_neighbours_Å": {"C108": "H113 1.08, H114 1.09, C109 1.45", "H112": "O123 1.07", "O123": "H112 1.07, Ru122 1.80", "O124": "Ru122 1.72"}, "bader_charges_e": {"C108": -0.1, "H112": 0.49, "O123": -0.84, "O124": -0.63}, "gap_eV": {"r²SCAN+rVV10": 1.72, "HSE06-D3(BJ)": 2.59}, "dipole_e_Å": -0.4}, {"state": "the products on the surface", "energy_eV": -1.28, "lengths_Å": {"H112–O123": 0.97, "C108–O124": 1.41, "C108–H112": 3.6}, "height_of_its_Ru_above_the_undisturbed_layer's_highest_heavy_atom_Å": -0.8, "bonded_neighbours_Å": {"C108": "H114 1.09, H113 1.10, O124 1.41, C109 1.51", "H112": "O123 0.97", "O123": "H112 0.97, Ru122 1.90", "O124": "C108 1.41, Ru122 1.91"}, "bader_charges_e": {"C108": 0.57, "H112": 0.56, "O123": -0.99, "O124": -0.97}, "gap_eV": {"r²SCAN+rVV10": 1.54, "HSE06-D3(BJ)": 3.06}, "dipole_e_Å": -0.41}], "positions_Å": {"the reaction's top": "C108 13.00 3.85 17.25; C109 12.78 4.65 16.06; H112 13.45 5.15 18.10; H113 13.65 3.00 17.14; H114 12.18 3.76 17.96; Ru122 15.54 6.05 17.85; O123 13.82 6.10 18.39; O124 15.36 4.42 17.34; O125 15.56 7.18 16.59; O126 16.41 6.22 19.28"}}], "rates": {"celsius": [150, 250, 350], "gas_pressure_Pa": 10, "log10_collisions_with_a_site_per_second": [4.3, 4.3, 4.2], "the_whole_molecule": {"vibrations": "estimated", "entropy_of_adsorption_J_per_mol_K_at_250_C_and_1_bar": -141, "desorption": {"log10_prefactor_per_second_at_250_C": 15.4, "arrhenius_activation_energy_eV_at_250_C": {"r²SCAN+rVV10": 0.43, "rev-vdW-DF2": 0.26, "optB88-vdW": 0.45, "HSE06-D3(BJ)": 0.43}, "log10_rate_constant_per_second": {"r²SCAN+rVV10": [10.2, 11.2, 11.9], "rev-vdW-DF2": [12.3, 12.9, "at once"], "optB88-vdW": [10.1, 11.1, 11.8], "HSE06-D3(BJ)": [10.3, 11.3, 11.9], "spread": [2.2, 1.8, null]}}, "log10_share_of_sites_taken_if_it_did_not_react": {"r²SCAN+rVV10": [-5.9, -7.0, -7.7], "rev-vdW-DF2": [-8.0, -8.7, -9.1], "optB88-vdW": [-5.8, -6.9, -7.6], "HSE06-D3(BJ)": [-6.0, -7.0, -7.7], "spread": [2.2, 1.8, 1.5]}}, "reactions": [{"equation": "O–H* + RuO₄ → O–RuO₃(OH)*", "note": "By r²SCAN+rVV10 at 150 °C its product mostly falls back, so its rate rests on the assumed further step, and would be higher if that is quicker.", "vibrations": "from the clean face and estimated", "over_its_transition_state_from_the_bound_molecule": {"log10_prefactor_per_second_at_250_C": 11.2, "log10_rate_constant_per_second": {"r²SCAN+rVV10": [-3.1, -0.3, 1.5], "rev-vdW-DF2": [-2.1, 0.4, 2.2], "optB88-vdW": [-2.5, 0.1, 1.9], "HSE06-D3(BJ)": [-4.5, -1.5, 0.5], "spread": [2.4, 1.9, 1.7]}}, "log10_rate_per_site_per_second_if_it_were_the_only_reaction": {"r²SCAN+rVV10": [-19.7, -18.3, -17.3], "rev-vdW-DF2": [-21.2, -19.4, -18.2], "optB88-vdW": [-19.2, -17.8, -16.9], "HSE06-D3(BJ)": [-20.9, -19.2, -18.1], "spread": [2.0, 1.6, 1.3]}}, {"equation": "[C₂H₂O₂]H* + RuO₄ → [C₂H₂O₂]ORuO₂(OH)*, where the inhibitor's group is in square brackets", "vibrations": "calculated and estimated", "over_its_transition_state_from_the_bound_molecule": {"log10_prefactor_per_second_at_250_C": 11.0, "arrhenius_activation_energy_eV_at_250_C": {"r²SCAN+rVV10": 1.19, "rev-vdW-DF2": 1.14, "optB88-vdW": 1.21, "HSE06-D3(BJ)": 1.26}, "log10_rate_constant_per_second": {"r²SCAN+rVV10": [-3.1, -0.4, 1.4], "rev-vdW-DF2": [-2.6, 0.0, 1.8], "optB88-vdW": [-3.3, -0.6, 1.3], "HSE06-D3(BJ)": [-4.0, -1.1, 0.8], "spread": [1.4, 1.1, 1.0]}}, "log10_reverse_rate_constant_per_second": {"r²SCAN+rVV10": [-11.3, -6.9, -3.9], "rev-vdW-DF2": [-7.6, -3.9, -1.4], "optB88-vdW": [-7.9, -4.1, -1.6], "HSE06-D3(BJ)": [-19.3, -13.3, -9.3], "spread": [11.7, 9.4, 7.9]}, "log10_chance_that_a_colliding_molecule_reacts_before_it_leaves": {"r²SCAN+rVV10": [-13.3, -11.6, -10.5], "rev-vdW-DF2": [-14.9, -12.9, -11.5], "optB88-vdW": [-13.4, -11.7, -10.5], "HSE06-D3(BJ)": [-14.3, -12.4, -11.1], "spread": [1.6, 1.3, 1.0]}, "log10_rate_per_site_per_second_if_it_were_the_only_reaction": {"r²SCAN+rVV10": [-9.0, -7.4, -6.2], "rev-vdW-DF2": [-10.6, -8.6, -7.3], "optB88-vdW": [-9.1, -7.5, -6.3], "HSE06-D3(BJ)": [-10.0, -8.2, -6.9], "spread": [1.6, 1.2, 1.1]}}]}}, "run_times": ["annealing of the layer with the learned potential PET-MAD and D3(BJ), 2 runs (121 to 126 atoms): 353 to 488 s each on 16 vCPUs (AMD EPYC).", "search for the precursor's poses on the layer with the learned potential PET-MAD and D3(BJ), 2 runs (126 to 131 atoms): 562 to 756 s each on 16 vCPUs (AMD EPYC, Intel Xeon).", "search for the precursor's reaction in the layer with the learned potential PET-MAD and D3(BJ), 4 runs (126 to 131 atoms): 1,349 to 2,896 s each on 16 vCPUs (AMD EPYC, Intel Xeon).", "r²SCAN+rVV10 relaxation of a molecule in the DFT code, with the learned potential PET-MAD choosing the steps (5 atoms): 27 s on 8 vCPUs (AMD EPYC).", "r²SCAN+rVV10 single point of a molecule in the DFT code, with a search for lower electronic states (5 atoms): 35 s on 8 vCPUs (AMD EPYC).", "r²SCAN+rVV10 relaxation, with the learned potential PET-MAD choosing the steps, 19 runs (121 to 131 atoms): 30 to 190 s each on 16 vCPUs (AMD EPYC).", "anneals by molecular dynamics, and relaxations with a learned potential, and not DFT, 8 runs (126 to 131 atoms): 69 to 236 s each on one shared H100.", "r²SCAN+rVV10 single point, with a search for lower electronic states, 12 runs (121 to 131 atoms): 68 to 513 s each on 16 vCPUs (AMD EPYC).", "r²SCAN+rVV10 search for a saddle in the DFT code, with the learned potential PET-MAD choosing the steps, 5 runs (126 to 131 atoms): 115 to 144 s each on 16 vCPUs (AMD EPYC).", "rev-vdW-DF2 single point, with a search for lower electronic states, 2 runs (121 to 126 atoms): 42 to 52 s each on 16 vCPUs (AMD EPYC).", "optB88-vdW single point, with a search for lower electronic states, 2 runs (121 to 126 atoms): 52 to 54 s each on 16 vCPUs (AMD EPYC).", "HSE06-D3(BJ) single point, with a search for lower electronic states (126 atoms): 15 s on one H100.", "rev-vdW-DF2 single point of a molecule in the DFT code, with a search for lower electronic states (5 atoms): 14 s on 8 vCPUs (AMD EPYC).", "optB88-vdW single point of a molecule in the DFT code, with a search for lower electronic states (5 atoms): 13 s on 8 vCPUs (AMD EPYC).", "HSE06-D3(BJ) single point of a molecule in the DFT code, with a search for lower electronic states (5 atoms): 16 s on 8 vCPUs (AMD EPYC).", "rev-vdW-DF2 single points on 5 structures in the DFT code, with a search for lower electronic states, 2 runs (126 to 131 atoms): 502 to 667 s each on 16 vCPUs (AMD EPYC).", "optB88-vdW single points on 5 structures in the DFT code, with a search for lower electronic states, 2 runs (126 to 131 atoms): 467 to 566 s each on 16 vCPUs (AMD EPYC).", "HSE06-D3(BJ) single points on 5 structures in the DFT code, with a search for lower electronic states, 2 runs (126 to 131 atoms): 97 to 126 s each on one H200.", "r²SCAN+rVV10 force constants by finite differences in the DFT code, 4 runs (121 to 131 atoms): 290 to 750 s each on 16 vCPUs (AMD EPYC).", "r²SCAN+rVV10 force constants by finite differences in the DFT code (5 atoms): 96 s on 8 vCPUs (AMD EPYC).", "HSE06-D3(BJ) single point, with a search for lower electronic states (121 atoms): 13 s on one H200."]}